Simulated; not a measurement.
{"material": "amorphous Si₀.₈La₀.₂O₁.₉ on 4H-SiC", "family": "amorphous insulators on GaN and silicon carbide", "design": {"channel": "4H-SiC", "host": "Si", "guest": "La", "share": 0.2, "nitrogen": 0}, "what": "one cell of amorphous Si₀.₈La₀.₂O₁.₉", "formula": "La8O76Si32", "method": "Quenched from the melt with the learned potential PET-MAD, which also gave the vibrations, and relaxed with its cell in r²SCAN (our DFT code). The gap with vibrations is from one snapshot, so its difference from the gap at rest is noisy. A gap is at Γ. It passes over one filled level for every 20 anions, and up to as many empty ones that are spread over fewer than ten atoms. The optical permittivity is from r²SCAN in VASP.", "check_against_measurements": {"summary": "Barriers for holes were compared with 18 photoemission values from three groups, mostly of simple oxides on GaN. A change of insulator within one group's values was 0.63 eV off, against 1.03 eV for predicting no change, but among the metal oxides alone it was hardly better than predicting no change. Barriers for electrons failed the same check (1.6 eV off, no better than no change), and oxynitrides, the interface's own dipole and the other properties are unchecked.", "properties": {"barrier for holes": {"bar": "missed, with an error in a change of 0.63 eV, where 0.5 was allowed and predicting no change gives 1.03", "least_change_taken_as_resolved": "0.65 eV"}}, "failed": {"barrier for electrons": "an error in a change of 1.63 eV, against a bar of 0.50 and 1.60 for predicting no change"}}, "caveats": ["The hybrid's gaps of these glasses can miss those of real films by about 2 eV either way. Silica's is 9.9 eV against a measured 8.9 (Afanas'ev and Stesmans, 2000), and MgO's barriers on GaN are 2.3 eV for holes and 0.1 for electrons, against a measured 1.2 and 2.8 (Supardan and colleagues, 2019)."], "caution": "Some of these results are doubtful; see the notes after them.", "quench_ps": 13.8, "partly_crystallised": false, "density_g_cm3": 3.081, "optical_permittivity_zz": 2.484, "gap_ev": {"r2scan": 4.922, "hse06": 6.217, "dielectric_dependent_pbe0": 8.455, "dielectric_dependent_pbe0_with_vibrations": 8.265}, "cations": {"La": {"anions_around": 6.875, "median_bond_angstrom": 2.511}, "Si": {"anions_around": 4.031, "median_bond_angstrom": 1.626}}, "largest_force_left_ev_angstrom": 0.041, "structure_from_learned_potential": {"lattice_angstrom": [[12.039, 0.0, 0.0], [0.0, 12.039, 0.0], [0.0, 0.0, 12.039]], "sites_fractional": [["O", 0.5677, 0.0764, 0.019], ["O", 0.1719, 0.0237, 0.2972], ["O", 0.8992, 0.7371, 0.5128], ["O", 0.3619, 0.0439, 0.0938], ["O", 0.7391, 0.1211, 0.1446], ["O", 0.8854, 0.8256, 0.9246], ["O", 0.0115, 0.6805, 0.3346], ["Si", 0.1001, 0.211, 0.5593], ["O", 0.5532, 0.6421, 0.3039], ["O", 0.6283, 0.6868, 0.6999], ["O", 0.6874, 0.4927, 0.8748], ["O", 0.6675, 0.7694, 0.9064], ["O", 0.3169, 0.5356, 0.5871], ["O", 0.5014, 0.4281, 0.9704], ["Si", 0.0454, 0.2612, 0.0377], ["O", 0.2768, 0.808, 0.6608], ["Si", 0.5123, 0.9833, 0.3048], ["Si", 0.3, 0.0847, 0.7863], ["O", 0.0193, 0.4108, 0.3342], ["O", 0.2041, 0.0301, 0.709], ["O", 0.258, 0.2018, 0.8379], ["Si", 0.3201, 0.4569, 0.4769], ["Si", 0.1904, 0.3299, 0.1589], ["Si", 0.8172, 0.8197, 0.4429], ["Si", 0.2574, 0.9304, 0.3425], ["O", 0.6924, 0.3, 0.7546], ["Si", 0.5211, 0.3545, 0.0824], ["O", 0.0723, 0.89, 0.623], ["O", 0.5136, 0.0995, 0.2347], ["La", 0.9961, 0.9624, 0.9859], ["Si", 0.9819, 0.3452, 0.8204], ["Si", 0.9456, 0.7643, 0.2499], ["O", 0.2463, 0.8255, 0.2573], ["O", 0.3092, 0.9913, 0.8861], ["O", 0.5603, 0.8827, 0.2362], ["O", 0.9779, 0.34, 0.9551], ["La", 0.3092, 0.7489, 0.8556], ["O", 0.856, 0.308, 0.3881], ["O", 0.7189, 0.4917, 0.6598], ["O", 0.3693, 0.5247, 0.3722], ["Si", 0.6857, 0.0305, 0.4989], ["O", 0.7619, 0.1216, 0.4377], ["La", 0.81, 0.1138, 0.7473], ["O", 0.9979, 0.0035, 0.7968], ["O", 0.7103, 0.7499, 0.3988], ["La", 0.4433, 0.912, 0.6041], ["O", 0.3391, 0.3732, 0.7402], ["O", 0.1239, 0.7126, 0.5201], ["O", 0.5134, 0.6311, 0.8791], ["Si", 0.474, 0.1167, 0.1071], ["Si", 0.9502, 0.3059, 0.2805], ["Si", 0.7318, 0.2525, 0.1723], ["La", 0.6675, 0.7514, 0.1472], ["O", 0.0112, 0.1836, 0.3049], ["O", 0.0102, 0.135, 0.0437], ["O", 0.7679, 0.923, 0.5145], ["O", 0.6069, 0.5908, 0.0678], ["Si", 0.3671, 0.5027, 0.7063], ["O", 0.1983, 0.2485, 0.6414], ["O", 0.3152, 0.5798, 0.7982], ["Si", 0.0724, 0.0084, 0.688], ["Si", 0.0582, 0.4251, 0.4605], ["O", 0.7752, 0.1232, 0.9306], ["O", 0.4799, 0.8198, 0.7762], ["O", 0.251, 0.4443, 0.1708], ["O", 0.1823, 0.2782, 0.0328], ["Si", 0.1772, 0.8233, 0.5721], ["La", 0.5294, 0.2588, 0.6472], ["O", 0.0475, 0.3285, 0.1611], ["O", 0.1958, 0.9051, 0.0496], ["O", 0.9571, 0.2301, 0.7638], ["O", 0.6698, 0.269, 0.2936], ["O", 0.489, 0.4252, 0.1905], ["Si", 0.221, 0.3061, 0.7598], ["O", 0.635, 0.0786, 0.6132], ["La", 0.365, 0.5861, 0.1897], ["O", 0.1925, 0.4239, 0.4566], ["Si", 0.1765, 0.8012, 0.1423], ["O", 0.3845, 0.9707, 0.3501], ["O", 0.2201, 0.6894, 0.0892], ["Si", 0.7032, 0.0669, 0.0251], ["O", 0.4441, 0.2443, 0.0806], ["O", 0.4148, 0.3601, 0.4987], ["O", 0.6517, 0.3161, 0.085], ["O", 0.1146, 0.3804, 0.7945], ["O", 0.5057, 0.7835, 0.4859], ["Si", 0.7479, 0.4223, 0.7742], ["O", 0.8818, 0.4316, 0.7883], ["O", 0.0037, 0.5389, 0.5074], ["Si", 0.7629, 0.8681, 0.9002], ["O", 0.7326, 0.9327, 0.0243], ["Si", 0.5753, 0.7341, 0.8149], ["O", 0.576, 0.0023, 0.4244], ["O", 0.0425, 0.8198, 0.1677], ["O", 0.8886, 0.8585, 0.3338], ["O", 0.411, 0.0952, 0.7114], ["O", 0.5047, 0.4975, 0.6867], ["Si", 0.1411, 0.1535, 0.3225], ["Si", 0.0078, 0.6674, 0.4695], ["Si", 0.585, 0.7, 0.4208], ["Si", 0.3256, 0.9452, 0.0131], ["O", 0.6009, 0.5882, 0.5056], ["La", 0.5508, 0.4338, 0.3693], ["O", 0.0234, 0.3193, 0.5374], ["O", 0.397, 0.8347, 0.0087], ["O", 0.2354, 0.8949, 0.4711], ["O", 0.8487, 0.7135, 0.1777], ["O", 0.7403, 0.94, 0.7933], ["O", 0.2217, 0.234, 0.2497], ["Si", 0.5838, 0.5353, 0.9498], ["Si", 0.7397, 0.2514, 0.4122], ["O", 0.652, 0.3057, 0.4982], ["O", 0.17, 0.1718, 0.4516], ["Si", 0.6131, 0.5684, 0.6394], ["O", 0.0289, 0.1031, 0.6003], ["O", 0.8535, 0.305, 0.1816]]}, "structure_after_r2scan": {"lattice_angstrom": [[11.705, 0.324, 0.217], [0.324, 12.192, 0.176], [0.217, 0.176, 12.197]], "sites_fractional": [["O", 0.5712, 0.1002, 0.0122], ["O", 0.1745, 0.0206, 0.3001], ["O", 0.8973, 0.7361, 0.5135], ["O", 0.3614, 0.0548, 0.0777], ["O", 0.7404, 0.1132, 0.144], ["O", 0.8883, 0.8371, 0.9311], ["O", 0.0233, 0.6823, 0.3366], ["Si", 0.1068, 0.2115, 0.5547], ["O", 0.5522, 0.6463, 0.3063], ["O", 0.6281, 0.68, 0.6972], ["O", 0.6753, 0.4875, 0.875], ["O", 0.6755, 0.7675, 0.8914], ["O", 0.2898, 0.5248, 0.5956], ["O", 0.4896, 0.4422, 0.9874], ["Si", 0.0596, 0.2693, 0.0375], ["O", 0.2728, 0.7952, 0.6618], ["Si", 0.5178, 0.9884, 0.3067], ["Si", 0.2992, 0.0816, 0.7812], ["O", 0.0131, 0.4109, 0.3299], ["O", 0.2199, 0.0225, 0.6937], ["O", 0.241, 0.1946, 0.8297], ["Si", 0.3136, 0.4571, 0.483], ["Si", 0.1998, 0.3317, 0.1599], ["Si", 0.8114, 0.8157, 0.4412], ["Si", 0.2612, 0.922, 0.3418], ["O", 0.6892, 0.2936, 0.7638], ["Si", 0.5172, 0.3594, 0.092], ["O", 0.0719, 0.894, 0.6165], ["O", 0.5063, 0.0983, 0.2274], ["La", 0.9901, 0.9814, 0.9858], ["Si", 0.9781, 0.3425, 0.824], ["Si", 0.9497, 0.7634, 0.2517], ["O", 0.2531, 0.823, 0.2547], ["O", 0.3023, 0.99, 0.8816], ["O", 0.583, 0.8895, 0.2474], ["O", 0.9825, 0.345, 0.9568], ["La", 0.3098, 0.7443, 0.8663], ["O", 0.8506, 0.3098, 0.3816], ["O", 0.7082, 0.4791, 0.6592], ["O", 0.367, 0.5327, 0.3848], ["Si", 0.6848, 0.0338, 0.4965], ["O", 0.7709, 0.1148, 0.4314], ["La", 0.8144, 0.114, 0.7481], ["O", 0.0118, 0.002, 0.7958], ["O", 0.711, 0.7422, 0.4007], ["La", 0.427, 0.9107, 0.601], ["O", 0.3361, 0.3695, 0.7442], ["O", 0.1228, 0.7049, 0.5259], ["O", 0.5082, 0.64, 0.8801], ["Si", 0.4687, 0.1266, 0.103], ["Si", 0.9511, 0.3062, 0.2764], ["Si", 0.7321, 0.2435, 0.1717], ["La", 0.6713, 0.7496, 0.1485], ["O", 0.0166, 0.1856, 0.3068], ["O", 0.0364, 0.1434, 0.0445], ["O", 0.7563, 0.9168, 0.5116], ["O", 0.6022, 0.598, 0.0665], ["Si", 0.3505, 0.5017, 0.7113], ["O", 0.2048, 0.2514, 0.6323], ["O", 0.3002, 0.5784, 0.8049], ["Si", 0.0824, 0.0062, 0.6826], ["Si", 0.0538, 0.4222, 0.4528], ["O", 0.8033, 0.0982, 0.9412], ["O", 0.4777, 0.8233, 0.7716], ["O", 0.2526, 0.4444, 0.1806], ["O", 0.1978, 0.2937, 0.032], ["Si", 0.1758, 0.8123, 0.5717], ["La", 0.5269, 0.2553, 0.6479], ["O", 0.0519, 0.3309, 0.1608], ["O", 0.1986, 0.9156, 0.0546], ["O", 0.9588, 0.2254, 0.7795], ["O", 0.6665, 0.2589, 0.2929], ["O", 0.4934, 0.4273, 0.202], ["Si", 0.2169, 0.3034, 0.7515], ["O", 0.6426, 0.087, 0.6105], ["La", 0.3606, 0.5868, 0.1996], ["O", 0.1922, 0.4177, 0.4469], ["Si", 0.1822, 0.8097, 0.1415], ["O", 0.3875, 0.9644, 0.349], ["O", 0.23, 0.6999, 0.0845], ["Si", 0.7053, 0.0617, 0.0274], ["O", 0.4351, 0.2566, 0.0908], ["O", 0.4163, 0.3628, 0.5044], ["O", 0.651, 0.3121, 0.0856], ["O", 0.1068, 0.3817, 0.7829], ["O", 0.4998, 0.7868, 0.4846], ["Si", 0.7376, 0.4154, 0.7761], ["O", 0.8732, 0.4267, 0.7887], ["O", 0.0003, 0.5361, 0.5022], ["Si", 0.7608, 0.8711, 0.899], ["O", 0.7092, 0.9264, 0.0224], ["Si", 0.5776, 0.7361, 0.8097], ["O", 0.5705, 0.0194, 0.4256], ["O", 0.0445, 0.8245, 0.1697], ["O", 0.8844, 0.8562, 0.3323], ["O", 0.417, 0.0967, 0.7125], ["O", 0.4901, 0.5066, 0.6866], ["Si", 0.1498, 0.1511, 0.3219], ["Si", 0.01, 0.6643, 0.4699], ["Si", 0.5819, 0.6999, 0.4212], ["Si", 0.3292, 0.9519, 0.0084], ["O", 0.596, 0.5882, 0.5068], ["La", 0.5559, 0.4375, 0.3762], ["O", 0.0205, 0.3166, 0.5305], ["O", 0.4069, 0.842, 0.0066], ["O", 0.2382, 0.8789, 0.4677], ["O", 0.857, 0.7094, 0.1832], ["O", 0.7386, 0.9494, 0.7952], ["O", 0.2308, 0.2288, 0.2453], ["Si", 0.5756, 0.5414, 0.955], ["Si", 0.74, 0.2436, 0.4073], ["O", 0.6517, 0.2992, 0.4962], ["O", 0.1804, 0.1672, 0.4487], ["Si", 0.6043, 0.5668, 0.6393], ["O", 0.0346, 0.1088, 0.6039], ["O", 0.8554, 0.2935, 0.1789]]}, "notes_on_the_results": {"known_limit": "Against 12 measured cases on GaN and SiC, ten of this method's conduction edges were within about 0.8 eV, as often high as low. MgO's was about 3 eV too low, and that of an oxide of Al and Ti 1.5 eV too high. So a change in the barrier for electrons between insulators was no better than predicting none. "}, "run_times": ["r²SCAN and HSE06 on the channel's crystal in our DFT code (8 atoms): 8 s on 16 vCPUs (Intel Xeon).", "melt, quench and vibrations of the glass with PET-MAD, 6 runs (116 atoms): 2,178 to 2,872 s each on 4 vCPUs (AMD EPYC).", "r²SCAN relaxation of the glass in our DFT code, 6 runs (116 atoms): 149 to 492 s each on 16 vCPUs (AMD EPYC).", "levels of the glass in our DFT code, once with HSE06 and twice with dielectric-dependent PBE0, 6 runs (116 atoms): 288 to 485 s each on 16 vCPUs (AMD EPYC, Intel Xeon).", "melt and quench of the insulator on the channel with PET-MAD, 10 runs (296 atoms): 1,077 to 1,782 s each on 16 vCPUs (AMD EPYC).", "r²SCAN relaxation of the stack in our DFT code, 10 runs (392 atoms): 260 to 759 s each on 16 vCPUs (AMD EPYC, Intel Xeon)."]}